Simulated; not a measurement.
{"formula": "LiZnPO4", "space_group": "R3", "property": "band gap under pressure", "method": {"name": "r²SCAN, from cells of slightly less and more volume with the shape and atoms relaxed, at 0 K", "program": "dft", "known_error": "In our tests of r²SCAN on nine mostly stiff crystals without moments, the gap's dE/d ln V was on average 1.0 eV from the measured one and its dE/dP 7 meV per GPa, though a soft crystal's error per GPa can be many times that."}, "notes": ["The remaining notes are on the crystal's structure and ground state.", "The gap in r²SCAN is typically 20 to 30% too narrow, by our tests."], "structure": {"cell": {"a": 13.653, "c": 9.088}, "sites": [["Li", "9b", 0.0131, 0.2062, 0], ["Li", "9b", 0.1412, 0.6874, 0.1639], ["Zn", "9b", 0.0194, 0.2131, 0.3324], ["Zn", "9b", 0.1393, 0.6814, 0.4968], ["P", "9b", 0.0124, 0.2103, 0.6667], ["P", "9b", 0.1365, 0.6799, 0.8316], ["O", "9b", 0.006, 0.3197, 0.6659], ["O", "9b", 0.0186, 0.6688, 0.834], ["O", "9b", 0.0716, 0.2035, 0.8069], ["O", "9b", 0.0765, 0.2061, 0.5285], ["O", "9b", 0.1066, 0.214, 0.1644], ["O", "9b", 0.2012, 0.741, 0.6908], ["O", "9b", 0.2043, 0.7445, 0.9692], ["O", "9b", 0.2183, 0.1097, 0.6646]], "relaxed_in": "r²SCAN", "starting_structure": "a measured one from the Crystallography Open Database"}, "values": {"gap_slope_with_pressure_meV_per_GPa": 44.2, "gap_slope_with_log_volume_eV": -3.82, "least_direct_gap_slope_with_log_volume_eV": -3.82, "hydrostatic_bulk_modulus_GPa": 86.5}, "ground_state": {"method": "r²SCAN", "program": "dft", "energy_above_hull_meV_per_atom": 0, "band_gap_eV": 4.92, "magnetic_order": "none"}, "notes_on_the_results": {"notes": ["With 2% less and more volume (steps of 0.02 in ln V), and the shape and atoms relaxed, the pressure changes by +1.81 and −1.65 GPa, which is a bulk modulus of 86.5 GPa. Each 1% of volume changes a by 0.36% and c by 0.28%.", "The r²SCAN gap changes by +76 meV when squeezed and by −77 meV when stretched, so dE/d ln V is −3.82 eV and dE/dP is 44.2 meV per GPa.", "The gap stays direct, so the least direct gap has nearly the same slope."]}, "run_times": {"this_property": ["r²SCAN relaxation in a fixed cell, 5 runs (42 atoms, 100 k-points): from 39 s (2 steps) to 2.0 min (5 steps) on 16 vCPUs (Intel Xeon), summing to 5.8 min.", "r²SCAN single point with band energies, 3 runs (42 atoms, 3×3×3 k-mesh, bands at 28 k-points): 19 to 29 s each on 16 vCPUs (Intel Xeon), summing to 76 s.", "Together these used 1.9 vCPU-hours."]}}